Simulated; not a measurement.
{"formula": "Sc2OsPt", "space_group": "Fm-3m", "property": "optical response and colour of a metal", "method": {"name": "r²SCAN", "program": "dft", "known_error": "In our tests on 21 metals, its reflectance near 633 nm missed the measured one by 4 percentage points in the median, but by 19 to 28 in copper, TiN and AuAl₂, and in an earlier test by 38 in VN."}, "notes": ["The spectrum is that of independent particles, without local fields or spin–orbit coupling. The free electrons' damping isn't calculated, but taken as 0.1 eV. The transitions between bands are smeared by 0.1 eV, and their lifetimes, which would smooth peaks and dips, are left out.", "A reflectance is a flat surface's at normal incidence, and the colour is that of its mirror reflection in daylight. They and ε are means over polarisations. The film is free-standing and has that mean ε, and the sunlight is AM1.5G. The sphere is far smaller than the wavelength, and a value for a range is a mean over photon energy.", "The lowest plasmon is taken as the first energy at which ε₁ rises through zero with an ε₂ under 2, or under 5 if that zero is sharp. The strongest peak of energy loss can lie far higher. Over 8 eV ε₁ often grazes zero, so the plasmon can be many eV wide, and another zero could have counted. Its energy hasn't been tested against measurement."], "values": {"unscreened_plasma_energy_of_free_electrons_eV": 3.54, "lowest_plasmon_eV": 12.66, "interband_onset_eV": null, "reflectance_percent": {"450 nm": 39, "550 nm": 46, "633 nm": 61, "650 nm": 64}, "permittivity_at_633_nm": {"ε1": -7.4, "ε2": 11}, "interband_ε2": {"0.5 eV": 107, "0.75 eV": 118, "1 eV": 63, "1.25 eV": 36, "1.5 eV": 21, "2 eV": 11, "3 eV": 9.4, "5 eV": 14}, "plasmonic_quality_−ε1/ε2_at_633_nm": 0.66, "colour_CIELAB": {"L*": 75, "a*": 9, "b*": 11, "C*": 14}, "sunlight_absorbed_by_an_opaque_piece_percent": 37, "daylight_through_a_10_nm_film_percent": 40, "absorption_of_a_small_sphere_in_water_um2_per_um3": {"400 to 700 nm": 21, "700 to 1350 nm": 3.8}, "mean_interband_ε2_from_800_to_2500_nm": 67}, "structure": {"cell": {"a": 6.462}, "sites": [["Sc", "8c", 0.25, 0.25, 0.25], ["Os", "4a", 0, 0, 0], ["Pt", "4b", 0.5, 0.5, 0.5]], "relaxed_in": "r²SCAN", "starting_structure": "a calculated one from the Materials Project"}, "ground_state": {"method": "r²SCAN", "program": "dft", "energy_above_hull_meV_per_atom": 44, "magnetic_order": "none"}, "notes_on_the_results": {"notes": ["The mean ε₁ first rises through zero at 0.43 eV, but with an ε₂ of 128 that is too damped to count as a plasmon. The lowest zero that is sharp, or has little loss, is the plasmon at 12.66 eV.", "Up to 8 eV, the mean ε₂ of the transitions between bands has a local peak of 17 at 4.0 eV. It is already over 1 at 0.3 eV, the lowest energy that is looked at, so no onset is given. A clear window, in which it stays under 1 just above the plasmon, is looked for only where the plasmon lies under 5 eV.", "Between 0.5 and 5 eV, a small sphere of it in water absorbs with its most prominent peak at 2.25 eV, where its cross-section for each volume is 25 μm² per μm³ and ε is −2.0 + 9.4i. By 5 eV that cross-section has risen further, to 39. The sphere's plasmon needs ε₁ near −3.5 and a small ε₂.", "The remaining notes are on the crystal's structure and ground state.", "The crystal lies 44 meV per atom above another structure of this formula, one from Alexandria in space group P4/mmm."]}, "run_times": {"this_property": ["r²SCAN single point with independent-particle optics (4 atoms, 1,024 k-points, 71 bands, k·p interpolation between the k-points): 11 s on 4 vCPUs (AMD EPYC)."]}}